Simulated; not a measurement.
{"material": "amorphous SiO₂/largely crystalline HfO₂ with an oxide layer of 75% Al and 25% Ce", "family": "dipole layers between amorphous silica and largely crystalline hafnia", "design": {"dopant": "Al", "codopant": "Ce", "share": 25}, "added_cations_1e14_per_cm2": {"Al": 5.44, "Ce": 1.81}, "method": "Learned potentials made this structure. NEP89 quenched the two films, and PET-MAD relaxed them, and then, with every mass set to 25 u, melted the middle of the stack at 5000 K, held it at 3200 K for 4.5 ps, cooled it to 1400 K in 9 ps and then to 100 K, and relaxed it. r²SCAN at 500 eV (PAW, Γ point, dipole correction) then relaxed it for up to 12 steps, towards 0.12 eV/Å. Atoms tagged 0 stayed where the potentials put them, and those tagged 2 moved as one body. The undoped stacks' and crystalline oxides' values were calculated beforehand in the DFT code, with the same PAW files. A threshold shift is the vacuum step of a blank, which is the same stack with a layer of HfO₂, less this stack's.", "check_against_measurements": "This method missed its check: for six elements, differences between mean shifts were 0.32 V off, where 0.25 was allowed and predicting no change gives 0.44. That supports a large change's direction, and not its size. The other quantities are unchecked. Measured with Al alone, in other stacks: +40 mV for each 10¹⁴/cm² (Suarez-Segovia et al., IEEE Electron Device Letters), and +0.12 V for 0.56 nm of its oxide (Zheng et al., IEEE Transactions on Electron Devices, 2022). No measured shift was compared for Ce.", "limits": "There is no silicon channel, gate metal or fixed charge, and the layer was put at the interface by hand. The potentials have no explicit long-range electrostatics. PET-MAD's energies favour large dipoles more than r²SCAN's do, so it probably exaggerates differences between layers. The slab's free faces can set its gap. The melt's height is fixed by an assumed volume for each oxide, which the added thickness mostly repeats.", "note": "This is one small glass. Its step scatters from glass to glass by 0.6 to 1.2 V, depending on the layer, so only the mean of many is a prediction. A state's shares are as the DFT code divides it among the atoms, and another division would give other shares.", "zero_of_the_shifts": "The blank only adds HfO₂ to HfO₂, which should shift nothing, yet its vacuum step lies 0.26 ± 0.05 V from that of the stack with no layer, for an unknown cause. So the zero of these shifts is unsure by about that much, and those from the blank were mostly more negative than the measured ones. This layer's mean shift is negative from the blank and positive from the stack with no layer, so the calculation doesn't show which way it moves a threshold.", "threshold_shift_of_all_cells_V": {"mean": -0.021, "standard_error": 0.073, "cells": 122, "mean_from_the_stack_with_no_layer": 0.248}, "r2SCAN": {"vacuum_step_hafnia_less_silica_eV": -2.725, "slab_gap_eV": 0.912, "highest_filled_state_shares": {"Si": 0.03, "O": 0.95, "Hf": 0.0, "Al": 0.01, "Ce": 0.0}, "lowest_empty_state_shares": {"Si": 0.0, "O": 0.05, "Hf": 0.0, "Al": 0.0, "Ce": 0.95}, "threshold_shift_V": 0.42, "largest_force_left_eV_per_angstrom": 0.092, "dopants": {"Al": {"effective_coordination_number": 4.08, "oxygen_bond_angstrom": 1.779, "share_of_its_oxygens_on_Si": 0.33, "share_of_its_oxygens_on_Hf": 0.62}, "Ce": {"effective_coordination_number": 4.39, "oxygen_bond_angstrom": 2.214, "share_of_its_oxygens_on_Si": 0.4, "share_of_its_oxygens_on_Hf": 0.6}}, "Si_O_Si_bridges": 39, "oxygens_on_one_Si": 18, "O_O_bonds": 0}, "structure_from_the_learned_potentials": {"cell_angstrom": [10.5, 10.5, 29.0], "elements": "Si O Si Si Si O O Si O O Si O O O O O Si O Si O O O O Si O Si Si O O O O Si O O O Si Si Si O O O Si Si Si Si O Si O O O O O O Si O O Si O O O O O O O O O Si O O Si O O Hf Hf O O O O Hf O Hf O O O O O O O Hf O O O O Hf Hf O O O Hf Hf O O Hf Hf O O O Hf O O O O O O O Hf Hf O Hf O O O O O O O O Hf O Hf O Hf Hf O O Hf O Hf O Hf O Hf Hf O Al O O O O Al O O Al O Al Al O Ce Ce O Al O O O O", "tags": "000101000001100001110101011000110100001110110110101011000011010011101011212221211122111211212222122122212211221122212211112211121211211221221111111111111111111111111", "positions_angstrom": [[4.517, 4.554, 6.33], [3.075, 4.313, 7.024], [4.161, 9.939, 6.348], [9.194, 3.562, 12.134], [8.043, 7.101, 6.413], [4.367, 0.61, 10.337], [4.951, 3.144, 5.674], [3.866, 0.668, 8.828], [1.1, 3.578, 8.69], [8.564, 9.489, 8.779], [5.426, 1.963, 6.691], [7.861, 10.197, 11.232], [6.198, 1.916, 12.533], [9.339, 2.092, 8.419], [1.422, 2.11, 6.583], [8.844, 5.83, 5.817], [1.598, 0.598, 7.164], [8.829, 2.052, 12.392], [8.303, 9.07, 14.706], [8.361, 7.664, 10.676], [9.036, 8.365, 6.475], [4.947, 4.057, 11.331], [6.899, 2.22, 7.257], [0.112, 0.172, 14.708], [2.257, 0.732, 8.642], [4.817, 5.66, 11.174], [8.782, 9.222, 10.38], [7.51, 6.721, 7.911], [4.508, 1.939, 8.045], [8.569, 0.456, 6.522], [1.759, 8.166, 12.348], [0.988, 9.557, 11.921], [5.689, 4.797, 7.437], [1.424, 6.108, 13.855], [2.621, 10.382, 6.128], [6.006, 6.187, 8.21], [9.541, 4.578, 6.532], [8.461, 1.982, 7.037], [3.254, 6.108, 11.516], [5.5, 6.06, 9.741], [10.389, 9.314, 10.764], [9.264, 9.726, 7.312], [4.99, 2.952, 12.57], [2.474, 6.778, 12.8], [1.624, 3.633, 7.138], [4.394, 9.771, 12.637], [3.674, 0.482, 11.806], [5.227, 0.574, 5.876], [4.013, 2.152, 16.458], [0.638, 4.596, 6.273], [8.325, 3.495, 15.552], [5.017, 7.252, 7.489], [2.143, 0.074, 11.482], [8.57, 2.02, 16.177], [9.304, 4.631, 8.166], [4.519, 5.859, 5.339], [5.155, 7.275, 5.862], [0.322, 10.137, 7.356], [0.214, 10.282, 13.151], [4.842, 10.383, 15.296], [6.736, 7.377, 5.478], [8.727, 4.65, 18.242], [4.384, 8.617, 5.441], [4.37, 9.854, 7.987], [10.026, 4.068, 13.481], [9.921, 3.628, 10.65], [9.608, 4.406, 15.011], [8.979, 3.137, 6.016], [3.707, 6.842, 13.948], [10.008, 3.449, 9.051], [3.425, 8.134, 16.309], [6.026, 6.461, 15.04], [3.721, 2.929, 22.14], [1.927, 6.542, 19.494], [8.964, 1.518, 21.655], [3.723, 1.557, 23.615], [1.974, 4.047, 21.838], [1.951, 2.654, 17.807], [0.222, 2.932, 22.136], [0.211, 5.365, 19.678], [5.496, 1.372, 19.556], [5.399, 0.047, 17.874], [5.47, 1.518, 21.654], [3.719, 6.817, 23.586], [0.206, 2.642, 19.886], [3.854, 5.392, 19.29], [7.249, 0.192, 19.614], [1.976, 9.304, 21.826], [5.51, 6.558, 19.483], [8.172, 7.842, 13.658], [7.222, 4.377, 23.659], [9.343, 2.139, 17.663], [3.718, 4.375, 23.661], [0.225, 8.187, 22.107], [5.47, 5.525, 23.224], [8.97, 4.044, 21.844], [7.363, 8.6, 16.015], [3.728, 9.613, 23.645], [8.975, 0.262, 23.232], [7.455, 6.41, 16.403], [5.47, 4.045, 21.848], [0.224, 4.377, 23.653], [7.224, 8.184, 22.111], [3.75, 3.924, 17.801], [0.221, 6.817, 23.578], [5.467, 6.772, 21.632], [1.628, 8.11, 18.153], [8.872, 6.321, 19.614], [5.479, 9.302, 21.829], [1.974, 6.777, 21.628], [3.805, 0.107, 19.817], [4.926, 3.905, 13.874], [7.219, 1.559, 23.616], [0.226, 9.614, 23.645], [0.224, 1.558, 23.606], [9.114, 1.152, 19.509], [3.726, 8.184, 22.108], [7.219, 6.817, 23.587], [7.713, 6.646, 12.173], [3.662, 7.877, 19.878], [0.307, 4.213, 16.09], [7.408, 2.658, 19.945], [8.966, 6.773, 21.629], [7.228, 9.614, 23.65], [0.476, 0.107, 19.768], [5.536, 7.998, 18.055], [9.227, 9.873, 18.24], [1.973, 5.525, 23.217], [8.48, 7.357, 17.927], [7.219, 2.931, 22.141], [8.997, 5.887, 15.294], [7.287, 9.145, 18.267], [8.971, 5.525, 23.219], [1.844, 5.289, 17.849], [7.241, 7.964, 19.992], [5.477, 0.263, 23.233], [1.978, 1.52, 21.653], [0.17, 3.923, 18.158], [8.974, 9.302, 21.827], [1.977, 0.263, 23.23], [7.514, 10.276, 13.97], [2.147, 1.302, 19.544], [3.73, 9.119, 18.175], [7.092, 5.347, 20.072], [4.702, 5.403, 14.646], [1.525, 0.651, 15.267], [8.073, 4.744, 12.034], [3.679, 2.683, 19.922], [9.569, 1.333, 15.128], [5.441, 1.091, 16.39], [3.746, 5.058, 16.114], [5.744, 6.547, 12.202], [2.424, 1.378, 16.522], [2.379, 0.139, 17.771], [0.25, 9.133, 18.805], [7.063, 4.056, 18.786], [5.608, 3.012, 18.268], [2.038, 6.608, 15.898], [5.183, 8.73, 14.294], [6.244, 5.411, 17.74], [7.58, 0.864, 12.493], [0.044, 7.85, 20.008], [3.678, 1.955, 12.496], [7.159, 1.321, 16.413], [9.83, 9.312, 15.277]]}, "structure_after_r2SCAN": {"cell_angstrom": [10.5, 10.5, 29.0], "elements": "Si O Si Si Si O O Si O O Si O O O O O Si O Si O O O O Si O Si Si O O O O Si O O O Si Si Si O O O Si Si Si Si O Si O O O O O O Si O O Si O O O O O O O O O Si O O Si O O Hf Hf O O O O Hf O Hf O O O O O O O Hf O O O O Hf Hf O O O Hf Hf O O Hf Hf O O O Hf O O O O O O O Hf Hf O Hf O O O O O O O O Hf O Hf O Hf Hf O O Hf O Hf O Hf O Hf Hf O Al O O O O Al O O Al O Al Al O Ce Ce O Al O O O O", "tags": "000101000001100001110101011000110100001110110110101011000011010011101011212221211122111211212222122122212211221122212211112211121211211221221111111111111111111111111", "positions_angstrom": [[4.517, 4.554, 6.33], [3.075, 4.313, 7.024], [4.161, 9.939, 6.348], [9.246, 3.594, 12.117], [8.043, 7.101, 6.413], [4.39, 0.602, 10.333], [4.951, 3.144, 5.674], [3.866, 0.668, 8.828], [1.1, 3.578, 8.69], [8.564, 9.489, 8.779], [5.426, 1.963, 6.691], [7.876, 10.232, 11.204], [6.15, 1.91, 12.402], [9.339, 2.092, 8.419], [1.422, 2.11, 6.583], [8.844, 5.83, 5.817], [1.598, 0.598, 7.164], [8.805, 2.116, 12.413], [8.299, 9.198, 14.59], [8.237, 7.668, 10.671], [9.036, 8.365, 6.475], [4.821, 3.982, 11.21], [6.899, 2.22, 7.257], [0.173, 0.223, 14.581], [2.257, 0.732, 8.642], [4.762, 5.59, 11.102], [8.741, 9.203, 10.359], [7.51, 6.721, 7.911], [4.508, 1.939, 8.045], [8.569, 0.456, 6.522], [1.726, 8.156, 12.305], [0.967, 9.537, 11.823], [5.689, 4.797, 7.437], [1.452, 6.089, 13.784], [2.621, 10.382, 6.128], [6.006, 6.187, 8.21], [9.541, 4.578, 6.532], [8.461, 1.982, 7.037], [3.207, 6.09, 11.422], [5.509, 6.06, 9.744], [10.354, 9.223, 10.716], [9.264, 9.726, 7.312], [4.927, 2.917, 12.471], [2.465, 6.78, 12.699], [1.624, 3.633, 7.138], [4.33, 9.733, 12.612], [3.642, 0.452, 11.76], [5.227, 0.574, 5.876], [4.139, 2.236, 16.344], [0.638, 4.596, 6.273], [8.497, 3.624, 15.466], [5.017, 7.252, 7.489], [2.133, 0.028, 11.372], [8.712, 2.127, 16.044], [9.304, 4.631, 8.166], [4.519, 5.859, 5.339], [5.155, 7.275, 5.862], [0.322, 10.137, 7.356], [0.222, 10.32, 13.032], [4.84, 10.511, 15.208], [6.736, 7.377, 5.478], [8.895, 4.699, 18.112], [4.384, 8.617, 5.441], [4.37, 9.854, 7.987], [10.187, 4.073, 13.393], [9.929, 3.646, 10.639], [9.751, 4.538, 14.873], [8.979, 3.137, 6.016], [3.698, 6.854, 13.847], [10.008, 3.449, 9.051], [3.612, 8.18, 16.129], [6.098, 6.508, 14.891], [3.886, 2.987, 21.951], [2.106, 6.598, 19.334], [9.129, 1.576, 21.466], [3.888, 1.615, 23.425], [2.138, 4.105, 21.649], [2.042, 2.668, 17.601], [0.387, 2.99, 21.946], [0.382, 5.435, 19.515], [5.674, 1.445, 19.369], [5.57, 0.126, 17.706], [5.634, 1.576, 21.465], [3.884, 6.875, 23.396], [0.37, 2.693, 19.725], [4.03, 5.469, 19.134], [7.41, 0.263, 19.443], [2.141, 9.362, 21.637], [5.685, 6.616, 19.304], [8.106, 7.969, 13.561], [7.386, 4.436, 23.47], [9.499, 2.211, 17.517], [3.883, 4.433, 23.471], [0.389, 8.245, 21.917], [5.634, 5.583, 23.035], [9.135, 4.102, 21.654], [7.395, 8.7, 15.91], [3.892, 9.671, 23.455], [9.139, 0.32, 23.043], [7.569, 6.515, 16.221], [5.634, 4.103, 21.659], [0.388, 4.435, 23.464], [7.389, 8.242, 21.921], [3.858, 3.946, 17.671], [0.385, 6.875, 23.389], [5.632, 6.83, 21.443], [1.774, 8.115, 17.942], [9.032, 6.386, 19.427], [5.643, 9.36, 21.64], [2.138, 6.835, 21.439], [3.972, 0.177, 19.64], [4.914, 3.896, 13.76], [7.383, 1.617, 23.426], [0.39, 9.673, 23.455], [0.388, 1.616, 23.416], [9.28, 1.195, 19.34], [3.89, 8.242, 21.919], [7.383, 6.875, 23.398], [7.636, 6.653, 12.177], [3.811, 7.953, 19.698], [0.456, 4.46, 15.97], [7.565, 2.724, 19.769], [9.13, 6.831, 21.44], [7.393, 9.672, 23.46], [0.648, 0.141, 19.578], [5.696, 8.07, 17.885], [9.385, 9.937, 18.074], [2.138, 5.583, 23.028], [8.661, 7.422, 17.73], [7.384, 2.989, 21.952], [9.078, 6.003, 15.051], [7.449, 9.215, 18.099], [9.136, 5.583, 23.03], [2.041, 5.283, 17.736], [7.417, 8.021, 19.805], [5.641, 0.321, 23.044], [2.142, 1.579, 21.464], [0.324, 3.984, 18.03], [9.138, 9.36, 21.638], [2.142, 0.321, 23.041], [7.516, 10.426, 13.924], [2.299, 1.339, 19.354], [3.91, 9.182, 18.001], [7.253, 5.408, 19.911], [4.797, 5.448, 14.446], [1.625, 0.605, 15.131], [8.136, 4.792, 12.102], [3.802, 2.76, 19.698], [9.72, 1.45, 15.004], [5.582, 1.192, 16.235], [3.863, 5.123, 15.962], [5.672, 6.367, 12.231], [2.571, 1.393, 16.327], [2.548, 0.17, 17.587], [0.411, 9.176, 18.602], [7.225, 4.128, 18.62], [5.766, 3.109, 18.114], [2.147, 6.555, 15.787], [5.117, 8.769, 14.306], [6.439, 5.503, 17.578], [7.569, 0.924, 12.415], [0.209, 7.918, 19.822], [3.62, 1.911, 12.484], [7.292, 1.453, 16.279], [9.826, 9.412, 15.161]]}, "run_times": ["melt and quench of 2 cells with the learned potential PET-MAD, 64 runs (165 atoms): 2,062 to 5,563 s each on 4 vCPUs (AMD EPYC, Intel Xeon).", "r²SCAN relaxation, 128 runs (165 atoms): 349 to 7,947 s each on 16 vCPUs (AMD EPYC, Intel Xeon).", "HSE06 single point, 4 runs (165 atoms): 695 to 924 s each on 16 vCPUs (AMD EPYC)."]}